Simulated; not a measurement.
{"formula": "Rb4MgF6", "space_group": "R-3c", "property": "band gap under pressure", "method": {"name": "r²SCAN, from cells of slightly less and more volume with the shape and atoms relaxed, at 0 K", "program": "dft", "known_error": "In our tests of r²SCAN on nine mostly stiff crystals without moments, the gap's dE/d ln V was on average 1.0 eV from the measured one and its dE/dP 7 meV per GPa, though a soft crystal's error per GPa can be many times that."}, "notes": ["The remaining notes are on the crystal's structure and ground state.", "The gap of a halide in r²SCAN is typically 25 to 35% too narrow, by our tests."], "structure": {"cell": {"a": 10.404, "c": 13.243}, "sites": [["Rb", "6a", 0, 0, 0.25], ["Rb", "18e", 0.3623, 0, 0.25], ["Mg", "6b", 0, 0, 0], ["F", "36f", 0.0187, 0.1674, 0.4114]], "relaxed_in": "r²SCAN", "starting_structure": "a calculated one from the Alexandria database"}, "values": {"gap_slope_with_pressure_meV_per_GPa": 146, "gap_slope_with_log_volume_eV": -4.52, "least_direct_gap_slope_with_log_volume_eV": -4.52, "hydrostatic_bulk_modulus_GPa": 30.9}, "ground_state": {"method": "r²SCAN", "program": "dft", "energy_above_hull_meV_per_atom": 27, "band_gap_eV": 6.46, "magnetic_order": "none"}, "notes_on_the_results": {"notes": ["With 2% less and more volume (steps of 0.02 in ln V), and the shape and atoms relaxed, the pressure changes by +0.65 and −0.59 GPa, which is a bulk modulus of 30.9 GPa. Each 1% of volume changes a by 0.38% and c by 0.24%.", "The r²SCAN gap changes by +91 meV when squeezed and by −90 meV when stretched, so dE/d ln V is −4.52 eV and dE/dP is 145.9 meV per GPa.", "The gap stays direct, so the least direct gap has nearly the same slope."]}, "run_times": {"this_property": ["r²SCAN relaxation in a fixed cell, 5 runs (22 atoms, 108 k-points): from 9 s (1 step) to 21 s (4 steps) on 16 vCPUs (Intel Xeon), summing to 63 s.", "r²SCAN single point with band energies, 3 runs (22 atoms, 3×3×3 k-mesh, bands at 24 k-points): 5 to 7 s each on 16 vCPUs, summing to 19 s.", "Together these used 22 vCPU-minutes."]}}